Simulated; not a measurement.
{"formula": "MnUF6·3H2O", "space_group": "C2/c", "property": "electric field gradients and quadrupole couplings", "method": {"name": "r²SCAN+U (U = 1.7 eV on Mn and 1 eV on uranium)", "program": "dft", "known_error": "In our tests on 74 crystals, none a known magnet or with a U, 83 quadrupole couplings lay typically 10% from the measured ones, but small ones can be far off, and in four salts with nearly degenerate d orbitals Fe's Mössbauer splittings were mostly 1.6 to 3 times too large."}, "notes": ["The gradients are for atoms at rest. Vzz is the tensor's principal value of largest size. A coupling is the size of eQVzz/h, for the isotope's tabulated quadrupole moment Q (Stone, IAEA, INDC(NDS)-0833, 2021). A site's number counts its element's sites in the structure's order.", "Spin–orbit coupling is left out, which can move the gradients at and beside U. In our tests it moved some heavy elements' by next to nothing, and Bi's in Bi₂Se₃ by over half.", "The gradients are those of the magnetic state, whose order, uneven filling of the orbitals or slight distortion can give a site a gradient or an asymmetry that the structure's symmetry forbids. Where it makes a site's atoms differ, the largest is given. An NQR line leaves out the hyperfine field of that order, which would split it.", "Our tests had no ²H. Where water or a CH₃, NH₃ or NH₄ group turns, a measured coupling is an average, and can be far smaller.", "The remaining notes are on the crystal's structure and ground state.", "The ground state's moments on uranium are the spins alone, without the orbital moments that spin–orbit coupling brings. The real moments on uranium, and their order, may be quite different, or they may vanish.", "In our tests on five chlorides and bromides, the gap in r²SCAN with a U was up to 1.5 eV too narrow. We have tested no fluoride, whose gap may be several eV too narrow.", "With spin–orbit coupling a gap in r²SCAN+U is usually too narrow, so it needn't be nearer the real one than the gap without.", "r²SCAN+U can choose the wrong magnetic order, or give one to a crystal that really has none."], "caution": "Some of these results are doubtful; see the notes after them.", "values": {"sites": {"Mn": {"Vzz_1e21_V_per_m2": 2.15, "asymmetry": 0.23, "Vzz_axis": "at 75° to its shortest bond (to F)", "isotope": "55Mn", "quadrupole_coupling_size_MHz": 17.2, "highest_NQR_line_MHz": 5.1}, "U": {"Vzz_1e21_V_per_m2": null}, "O1": {"Vzz_1e21_V_per_m2": -14.7, "asymmetry": 0.72, "isotope": "17O", "quadrupole_coupling_size_MHz": 9.1, "highest_NQR_line_MHz": 2.52}, "O2": {"Vzz_1e21_V_per_m2": -13.2, "asymmetry": 0.78, "isotope": "17O", "quadrupole_coupling_size_MHz": 8.16, "highest_NQR_line_MHz": 2.24}, "H1": {"Vzz_1e21_V_per_m2": 3.7, "asymmetry": 0.12, "isotope": "2H", "quadrupole_coupling_size_MHz": 0.255, "highest_NQR_line_MHz": 0.199}, "H2": {"Vzz_1e21_V_per_m2": 3.71, "asymmetry": 0.1, "isotope": "2H", "quadrupole_coupling_size_MHz": 0.256, "highest_NQR_line_MHz": 0.199}, "H3": {"Vzz_1e21_V_per_m2": 3.46, "asymmetry": 0.12, "isotope": "2H", "quadrupole_coupling_size_MHz": 0.239, "highest_NQR_line_MHz": 0.187}, "F1": {"Vzz_1e21_V_per_m2": -3.96, "asymmetry": 0.95}, "F2": {"Vzz_1e21_V_per_m2": 5.68, "asymmetry": 0.45}, "F3": {"Vzz_1e21_V_per_m2": -4.93, "asymmetry": 0.94}}}, "structure": {"cell": {"a": 12.261, "b": 6.976, "c": 8.084, "beta": 92.8}, "sites": [["Mn", "4c", 0.25, 0.25, 0], ["U", "4e", 0, 0.0205, 0.25], ["O", "4e", 0, 0.3804, 0.25], ["O", "8f", 0.1763, 0.4715, 0.5735], ["H", "8f", 0.056, 0.4594, 0.2024], ["H", "8f", 0.1394, 0.3669, 0.5135], ["H", "8f", 0.227, 0.4091, 0.6538], ["F", "8f", 0.0716, 0.1299, 0.5057], ["F", "8f", 0.1148, 0.2124, 0.8368], ["F", "8f", 0.1703, 0.1442, 0.2048]], "relaxed_in": "r²SCAN+U (U = 1.7 eV on Mn and 1 eV on uranium)", "starting_structure": "a measured one from the Crystallography Open Database"}, "ground_state": {"method": "r²SCAN+U", "program": "dft", "energy_above_hull_meV_per_atom": 0, "magnetic_order": "ferromagnetic"}, "notes_on_the_results": {"notes": ["In 10²¹ V/m², Vzz comes out as −18.1 (asymmetry 0.02) at U. That isn't given as a value, since the f shell may be partly filled, and this calculation can't be relied on for which of its orbitals are filled.", "By Löwdin's projections, Mn's d orbitals hold 5.18 electrons, and dxy + dx²−y² − (dxz + dyz)/2 − dz² is +0.01, with z along the axis of Vzz. These counts move charge from anions to cations, so they compare only between sites with like neighbours, and to about 0.03 electron. A positive imbalance makes Vzz more positive, but uneven p orbitals, which aren't counted, often outweigh it.", "Where the asymmetry is near 1, Vzz's sign and axis say little.", "The remaining notes are on the crystal's structure and ground state.", "The electrons with a U may settle in several states, and this is the lowest that a search found in this cell."]}, "run_times": {"this_property": ["r²SCAN+U single point with electric field gradients (34 atoms, 192 k-points, spin-polarised): 80 s on 16 vCPUs (AMD EPYC).", "r²SCAN+U single point (34 atoms, 192 k-points, spin-polarised): 1.9 min on 16 vCPUs (AMD EPYC).", "Together these used 52 vCPU-minutes."]}}